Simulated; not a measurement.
{"formula": "Ti3AlC2", "space_group": "P6_3/mmc", "property": "relaxed structure and ground state", "method": {"name": "r²SCAN-L", "program": "VASP 6.6.1", "in_general": "The crystal is relaxed with density functional theory in VASP, a plane-wave PAW code, using r²SCAN-L, a meta-GGA functional that takes the density's Laplacian in place of the orbitals' kinetic energy, with spin. DFT starts from a learned potential's guess (PET-MAD or PET-OMat) where that lies near the starting structure, and from the starting structure too where the guess goes far. A few collinear magnetic orders are tried wherever a moment survives, and the relaxation keeps the starting symmetry unless such an order lowers it. All this is at 0 K, for perfectly ordered crystals, without zero-point energy, spin–orbit coupling, a Hubbard U or long-range dispersion forces. VASP gives the energies, forces and stresses, and our own optimiser moves the atoms and the cell, with the stress corrected for the finite cutoff. With moments it converges badly in VASP at these settings. In our tests on 16 small magnets a tenth of its runs failed, and only four crystals had a result after four or more hours on 16 CPUs. Four elements that it doesn't take here converged in it to energies that seem too low by over 0.1 eV per atom, and a compound could do the same.", "caveats": ["In our tests this functional took one or more elements, which it isn't run on, to energies that seem too low by over 0.1 eV per atom. A compound could do the same."]}, "values": {"volume_Å3_per_atom": 12.63, "density_g_per_cm3": 4.26, "formation_energy_eV_per_atom": -0.849, "band_gap_eV": 0.0, "magnetic_order": "none"}, "structure": {"cell": {"a": 3.069, "c": 18.578}, "sites": [["Ti", "2a", 0, 0, 0], ["Ti", "4f", "1/3", "2/3", 0.1276], ["Al", "2b", 0, 0, 0.25], ["C", "4f", "1/3", "2/3", 0.5695]], "relaxed_in": "r²SCAN-L", "starting_structure": "a calculated one from the Materials Project", "before_relaxation": {"space_group": "P6_3/mmc", "cell": {"a": 3.072, "c": 18.624}, "sites": [["Ti", "2a", 0, 0, 0], ["Ti", "4f", "1/3", "2/3", 0.1274], ["Al", "2b", 0, 0, 0.25], ["C", "4f", "1/3", "2/3", 0.5695]]}}, "notes_on_the_results": {"notes": ["Relaxed Ti₃AlC₂: space group P6_3/mmc, 12 atoms in the primitive cell, 12.63 Å³ per atom, 4.26 g/cm³", "Neighbours: Ti1 has 6 C at 2.19 Å and 12 Ti (6 at 2.96 and 6 at 3.07 Å) [TiC₆ octahedron]. Ti2 has 3 C at 2.07 Å, 3 Al at 2.88 Å and 9 Ti (3 at 2.96 and 6 at 3.07 Å). Al has 6 Ti at 2.88 Å and 6 Al at 3.07 Å [anticuboctahedron]. C has 6 Ti (3 at 2.07 and 3 at 2.19 Å) [CTi₆ octahedron, angles 88 to 95°].", "Formation energy: −0.849 eV per atom, from hcp Ti (space group P6_3/mmc), fcc Al (space group Fm-3m) and graphite (space group P6_3/mmc).", "Magnetism: no moments. No lower state came from starting with parallel spins.", "Band gap (r²SCAN-L): none, so it is a metal. Its electrons could fill whole bands, but these overlap the next by at least 1.73 eV. The density of states at the Fermi level, averaged over about 0.1 eV, is 0.29 per eV per atom."]}, "run_times": {"this_calculation": ["VASP, r²SCAN-L single point, 3 runs (12 atoms, light settings): from 7.7 min (200 k-points) to 16 min (200 k-points, spin-polarised) on 4 vCPUs (AMD EPYC), summing to 33 min.", "VASP, r²SCAN-L single point (12 atoms, 507 k-points): 4.8 min on 16 vCPUs (AMD EPYC).", "The learned potential PET-OMat, finite-difference Hessian to precondition DFT's relaxation (12 atoms): 12 s on 4 vCPUs (AMD EPYC).", "VASP, r²SCAN-L relaxation (12 atoms, 200 k-points, 4 steps): 21 min on 16 vCPUs (AMD EPYC).", "VASP, r²SCAN-L single point with band energies (12 atoms, 507 k-points, bands at 90 k-points): 6.0 min on 16 vCPUs (AMD EPYC).", "Together these used 11 vCPU-hours."]}}